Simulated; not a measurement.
{"formula": "Zr2PdGa3", "space_group": "Cm", "property": "relaxed structure and formation energy", "method": {"name": "r²SCAN", "program": "dft", "known_error": "On alloys and other crystals with few anions or none in our tests, it missed measured formation enthalpies by 0.05 eV per atom and volumes by 1.5% on average. Its competing phases and elements may have used any of our builds. Put on one zero, their energies agreed within 0.13 meV per atom in nine of ten, but about one magnetic run in fifty ended in another state."}, "notes": ["A learned potential took the relaxation's first steps, and DFT finished it. No distortion of lower symmetry was looked for, except any that an order of spins or orbitals brings, so the crystal may be unstable against one.", "The hull is built from a list of measured and predicted phases of these elements, in the same method. Most of those were relaxed by a learned potential and then loosely by DFT, which in a few left the potential's cell as it was.", "In our tests the cohesive energies of 22 transition metals missed by 0.4 eV per atom on average, and a compound carries its elements' errors in proportion.", "The states at the Fermi level are averaged over about 0.1 eV.", "A label such as Zr1 counts that element's sites, in the structure's order.", "The formation energy is relative to ω-Zr (lower in r²SCAN than its usual form), fcc Pd (ferromagnetic in r²SCAN, unlike the real metal; the moments lower that metal by about 10 meV per Pd atom) and α-Ga.", "Our list of phases has no other structure of this formula, so none was compared."], "values": {"formation_energy_eV_per_atom": -0.716, "energy_above_hull_meV_per_atom": 14, "cohesive_energy_eV_per_atom": 4.72, "band_gap_eV": 0.0, "states_at_fermi_level_per_eV_per_atom": 0.43, "unenhanced_sommerfeld_coefficient_mJ_per_K2_per_mol_of_atoms": 1.01, "density_g_per_cm3": 7.89, "volume_Å3_per_atom": 17.47, "magnetic_order": "none", "dimensions_of_bonding": 3, "is_polar": true, "nearest_neighbours_Å": {"Pd–Ga": 2.47, "Ga–Ga": 2.52, "Zr–Ga": 2.91, "Zr–Pd": 2.91}, "neighbours": {"Zr1": "9 Ga at 2.94 to 3.17 Å, 3 Pd (1 at 3.05 and 2 at 3.12 Å) and 4 Zr (1 at 3.35, 1 at 3.36 and 2 at 3.78 Å)", "Zr2": "3 Pd (2 at 2.91 and 1 at 3.01 Å), 9 Ga at 2.91 to 3.27 Å and 4 Zr (1 at 3.35, 1 at 3.36 and 2 at 3.78 Å)", "Pd": "4 Ga (2 at 2.47, 1 at 2.50 and 1 at 2.62 Å) and 6 Zr at 2.91 to 3.12 Å", "Ga1": "3 Ga at 2.52 Å, 1 Pd at 2.62 Å and 6 Zr at 2.91 to 3.17 Å", "Ga2": "1 Pd at 2.50 Å, 3 Ga (2 at 2.52 and 1 at 2.84 Å) and 6 Zr (2 at 2.92, 3 at 2.95 and 1 at 3.27 Å)", "Ga3": "2 Pd at 2.47 Å, 2 Ga at 2.52 and 2.84 Å and 6 Zr at 2.94 to 3.17 Å"}, "lowest_mixture_of_other_formulas": [{"formula": "Zr3Ga5", "space_group": "Cmcm", "share_of_atoms": 0.444, "formation_energy_eV_per_atom": -0.673, "structure_is_from": "the Materials Project"}, {"formula": "ZrPdGa", "space_group": "P2_1/m", "share_of_atoms": 0.333, "formation_energy_eV_per_atom": -0.814, "structure_is_by_analogy": true}, {"formula": "ZrPdGa2", "space_group": "Cmcm", "share_of_atoms": 0.222, "formation_energy_eV_per_atom": -0.718, "structure_is_from": "OQMD"}], "energy_above_that_mixture_meV_per_atom": 14}, "structure": {"cell": {"a": 10.007, "b": 4.222, "c": 6.599, "beta": 131.24}, "sites": [["Zr", "2a", 0, 0, 0], ["Zr", "2a", 0.0833, 0, 0.5842], ["Pd", "2a", 0.3725, 0, 0.1883], ["Ga", "2a", 0.377, 0, 0.5903], ["Ga", "2a", 0.6939, 0, 0.4154], ["Ga", "2a", 0.7047, 0, 0.9959]], "relaxed_in": "r²SCAN", "before_relaxation": {"source": "a calculated one from the Alexandria database", "space_group": "Cm", "cell": {"a": 10.06, "b": 4.264, "c": 6.613, "beta": 131.07}, "sites": [["Zr", "2a", 0, 0, 0], ["Zr", "2a", 0.0827, 0, 0.5835], ["Pd", "2a", 0.3721, 0, 0.1868], ["Ga", "2a", 0.377, 0, 0.591], ["Ga", "2a", 0.6936, 0, 0.4144], ["Ga", "2a", 0.7054, 0, 0.9958]]}}, "notes_on_the_results": {"notes": ["The relaxed crystal is itself among the listed phases, one from Alexandria.", "No lower state came from starting with parallel or opposed spins."]}, "run_times": {"relaxation_and_ground_state": ["The learned potential PET-MAD, first guess at the structure, which DFT may not use (6 atoms): 10 s on 4 vCPUs (AMD EPYC).", "r²SCAN single point, 7 runs (6 atoms): from 14 s (96 k-points, spin-polarised) to 33 s (900 k-points) on 4 vCPUs (AMD EPYC), summing to 2.5 min.", "r²SCAN single point, 4 runs (12 atoms, 180 k-points, spin-polarised, light settings): 15 to 25 s each on 16 vCPUs (AMD EPYC), summing to 73 s.", "r²SCAN relaxation (6 atoms, 360 k-points, 6 steps): 14 s on 16 vCPUs (AMD EPYC).", "r²SCAN single point with band energies (6 atoms, 450 k-points, bands at 596 k-points): 15 s on 16 vCPUs (AMD EPYC).", "Together these used 38 vCPU-minutes."]}}